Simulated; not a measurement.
{"formula": "Ba2DyTaO6", "space_group": "Fm-3m", "property": "relaxed structure and formation energy", "method": {"name": "r²SCAN", "program": "our DFT code", "known_error": "On compounds of trivalent lanthanides with 4f in the core in our tests, it missed measured volumes by 1.5% and five formation enthalpies by 0.1 eV per atom on average. Its competing phases and elements may have used any of our builds. Put on one zero, their energies agreed within 0.13 meV per atom in nine of ten, but about one magnetic run in fifty ended in another state."}, "notes": ["A learned potential took the relaxation's first steps, and DFT finished it. No distortion of lower symmetry was looked for, except any that an order of spins or orbitals brings, so the crystal may be unstable against one.", "The values with spin–orbit coupling rest on a further run, with no atom moved. All the others leave it out. In our tests on six compounds, our DFT code and VASP differed by 0.01 eV per atom on average in the coupling's effect on the formation energy.", "The hull is built from a list of measured and predicted phases of these elements, in the same method. Most of those were relaxed by a learned potential and then loosely by DFT, which in a few left the potential's cell as it was.", "The formation energy is relative to bcc Ba, hcp Dy (taken without spin, though weak 5d moments would lower that metal by about 20 meV per atom in r²SCAN with 4f frozen), bcc Ta and O₂ molecules.", "The relaxed crystal is itself among the listed phases, one from the Materials Project.", "Dy is calculated as trivalent, with its 4f electrons held in the core, so their moment and levels are left out. Its PAW file is pslibrary's, regenerated with an added f projector that was set by agreement with VASP.", "Holding 4f in the core leaves false steps in formation energy from one lanthanide to the next. In our tests against measurement, and relative to La₂O₃, the sesquioxides in plain r²SCAN are bound too weakly by 0.4 eV for each Pr, 0.25 for Nd and 0.1 for Sm, and too strongly by up to 0.1 for Tb to Er and 0.2 for Tm. Gd's and Lu's, with 4f in the valence, are 0.15 and 0.2 too weak on that scale. The steps are smaller in alloys. The energy above the hull mostly cancels these steps. A frozen 4f shell overstates the lanthanides' contraction. In our r²SCAN tests against measured cells, insulators' volumes were typically 2% too large with Pr or Nd and 1 to 2% too small with Dy to Tm, against 0.5% too large with Y, La or Lu.", "The gap in r²SCAN is usually too narrow, but the 4f levels that are left out, above all Pr's and Tb's, can really lie inside a wide gap, and make the real one narrower still.", "With spin–orbit coupling a gap in r²SCAN is usually too narrow, so it needn't be nearer the real one than the gap without.", "Its values with spin–orbit coupling are our DFT code's without it, plus the changes that VASP finds in r²SCAN, since our DFT code can't add it with our PAW files that hold 4f electrons in the core."], "structure": {"cell": {"a": 8.46}, "sites": [["Ba", "8c", 0.25, 0.25, 0.25], ["Dy", "4a", 0, 0, 0], ["Ta", "4b", 0.5, 0.5, 0.5], ["O", "24e", 0.2643, 0, 0]], "relaxed_in": "r²SCAN", "before_relaxation": {"source": "a calculated one from the Materials Project", "space_group": "Fm-3m", "cell": {"a": 8.532}, "sites": [["Ba", "8c", 0.25, 0.25, 0.25], ["Dy", "4a", 0, 0, 0], ["Ta", "4b", 0.5, 0.5, 0.5], ["O", "24e", 0.2641, 0, 0]]}}, "values": {"formation_energy_eV_per_atom": -3.485, "energy_above_hull_meV_per_atom": 0, "band_gap_eV": 4.0, "gap_is_direct": true, "least_direct_gap_eV": 4.0, "density_g_per_cm3": 7.83, "volume_Å3_per_atom": 15.14, "magnetic_order_without_4f_moments": "none", "formation_energy_with_spin_orbit_eV_per_atom": -3.472, "band_gap_with_spin_orbit_eV": 3.89, "least_direct_gap_with_spin_orbit_eV": 3.89, "dimensions_of_bonding": 3, "is_polar": false, "nearest_neighbours_Å": {"Ta–O": 1.99, "Dy–O": 2.24, "Ba–O": 2.99}, "neighbours": {"Ba": "12 O at 2.99 Å [BaO₁₂ cuboctahedron]", "Dy": "6 O at 2.24 Å [DyO₆ octahedron]", "Ta": "6 O at 1.99 Å [TaO₆ octahedron]", "O": "1 Ta at 1.99 Å, 1 Dy at 2.24 Å and 4 Ba at 2.99 Å"}, "shortest_distances_of_other_pairs_Å": {"Ba–Dy": 3.66, "Ba–Ta": 3.66}, "lowest_mixture_of_other_formulas": [{"formula": "Ba4Ta2O9", "space_group": "P6_3/m", "share_of_atoms": 0.75, "formation_energy_eV_per_atom": -3.232, "structure_is_from": "the Materials Project"}, {"formula": "Dy2O3", "space_group": "Ia-3", "share_of_atoms": 0.25, "formation_energy_eV_per_atom": -3.911, "structure_is_from": "the Materials Project"}], "energy_above_that_mixture_meV_per_atom": -83}, "notes_on_the_results": {"notes": ["Through its 12 O, Ba shares faces with 6 Ba, 4 Dy and 4 Ta, and corners with 12 Ba. Through its 6 O, Dy shares faces with 8 Ba, and corners with 6 Ta. Through its 6 O, Ta shares faces with 8 Ba, and corners with 6 Dy.", "Another structure of this formula, one built by analogy with a form of Ba₂YTaO₆, in space group I4/m, lies 2 meV per atom below the crystal, which counts as a tie, and has nearly the same volume.", "No moments survive from a start with parallel spins.", "The band gap is direct, at Γ.", "In VASP's r²SCAN, the gap with spin–orbit coupling is 3.89 eV, against 4.00 eV without it. Its band edges weren't searched for again with spin–orbit coupling, so its gap with that may be too wide."]}, "run_times": {"relaxation_and_ground_state": ["The learned potential PET-OMat, first guess at the structure, which DFT may not use (10 atoms): 10 s on 4 vCPUs (AMD EPYC).", "Our DFT code, r²SCAN single point, 2 runs (10 atoms): 7 s (4×4×4 k-mesh, spin-polarised) and 10 s (7×7×7 k-mesh) on 4 vCPUs (Intel Xeon).", "Our DFT code, r²SCAN relaxation (10 atoms, 4×4×4 k-mesh, 4 steps): 13 s on 4 vCPUs (Intel Xeon).", "Our DFT code, r²SCAN single point with band energies, 2 runs (10 atoms, 4×4×4 k-mesh): 6 s (bands at 2 k-points) and 17 s (bands at 32 k-points) on 4 vCPUs (Intel Xeon)."]}}